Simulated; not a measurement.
{"formula": "ScAlO3", "space_group": "Pnma", "property": "point defect", "of": {"defect": "Mg on Al's site"}, "method": {"name": "r²SCAN supercell at one k-point, searched from several starting structures in PBEsol, corrected for its size, and set against HSE06's band edges", "program": "VASP 6.6.1, with our DFT code for the band edges and the permittivity, and pydefect 0.10.1 for the correction", "known_error": "Twenty-four acceptors' levels were 0.26 eV from measured ones on average, and mostly too deep, and localised holes were up to 0.8 eV too deep; formation energies were 0.5 eV off for Schottky and Frenkel pairs, nearly all in halides, and a like calculation of neutral oxygen vacancies was 0.8 eV off."}, "notes": ["Charges from +1 to −1 were calculated, in a supercell of 80 atoms whose images lie 9.9 Å apart. There, at one mean-value k-point, away from Γ, VASP relaxed seven defect structures with PBEsol, and then, with r²SCAN, the best at each charge that the defect held. A relaxation stops, often at its first step in the second functional, once it is predicted to gain under 4 meV more in the first or 8 meV in the second, and that gain is counted. One that runs out of steps may have up to 50 meV left. The size correction (after Kumagai and Oba) uses a static permittivity of 16 to 20 by axis.", "The remaining notes are on the crystal's structure and ground state.", "The gap in r²SCAN is typically 20 to 30% too narrow, by our tests."], "caution": "Some of these results are doubtful; see the notes after them.", "structure": {"cell": {"a": 5.223, "b": 7.211, "c": 4.929}, "sites": [["Sc", "4c", 0.0695, 0.25, 0.4784], ["Al", "4a", 0, 0, 0], ["O", "4c", 0.4555, 0.25, 0.6208], ["O", "8d", 0.1947, 0.5617, 0.6915]], "relaxed_in": "r²SCAN", "starting_structure": "a measured one from the Crystallography Open Database"}, "values": {"host_band_gap_eV": 6.57, "stable_charges": [0, -1], "further_charges_may_be_stable": true, "transition_levels": [{"charges": "0/-1", "above_valence_band_eV": 0.84, "below_conduction_band_eV": 5.73, "kind": "hole localised at the defect"}], "formation_energy_with_fermi_level_at_valence_band_top_eV": {"+1": 3.09, "0": 2.48, "-1": 3.32}, "formation_energy_with_fermi_level_in_mid_gap_eV": 0.03, "growth_for_these_energies": {"favours_the_defect": "most", "chemical_potentials_from_elements_at_0_K_eV": {"Mg": -5.14, "Al": -6.62}, "in_equilibrium_with": ["the phases into which the crystal would decompose, in its place", "O₂ gas at 1000 K and 1 bar", "solid Sc₃AlO₆ from Alexandria", "solid MgAl₂O₄ from the Materials Project"]}, "unpaired_electrons": {"0": 1, "-1": 0}, "capture_of_a_carrier": {"charge_before": 0, "captures": "electron", "zero_phonon_line_eV": 5.73, "relaxation_energy_eV": 1.34, "mean_phonon_energy_meV": 62, "huang_rhys_factor": 21.7, "classical_barrier_to_nonradiative_capture_eV": 3.57, "emission_peak_if_radiative_eV": 4.38, "emission_width_at_300_K_eV": 0.74}}, "ground_state": {"method": "r²SCAN", "program": "our DFT code", "energy_above_hull_meV_per_atom": 15, "magnetic_order": "none"}, "notes_on_the_results": {"notes": ["Aligned by the mean electrostatic potential, HSE06's valence-band top lies 0.77 eV below r²SCAN's, and its conduction-band bottom 0.59 eV above r²SCAN's, whose gap is 5.22 eV with the supercell's settings. Unless it is said below, a deep level stays put while those edges move, so its depth changes by that edge's shift.", "At the level (0/−1) the hole is localised on a pair of O that were 2.70 Å apart. Its energy is taken from the orbital that it empties, in the distorted cell with that orbital filled, since r²SCAN would spread it out, and moves with the valence-band top from r²SCAN to HSE06. It isn't known whether the defect can turn positive, since no starting structure put a second hole into the first one's distortion.", "At a charge of −1, it has 6 O at 1.98 to 2.01 Å, where Al had 6 O at 1.88 to 1.91 Å. At a charge of 0 the defect has the localised hole. It is shared by two O, which close from 2.70 to 2.35 Å and hold 48% and 32% of its orbital.", "At a charge of +1 it or the atoms near it can rearrange, but the best such structure that was found misses being stable by 0.62 eV where it comes nearest: it has 6 O at 1.88 to 2.04 Å, where Al had 6 O at 1.88 to 1.91 Å, and one O atom has moved 0.8 Å off its site.", "These energies put the crystal 15 meV per atom above its competing phases of other formulas, which is within the functional's error, so it is taken as level with them, which narrows the chemical potentials' range or fixes them.", "At a charge of 0 the defect can capture an electron from the conduction-band bottom, which frees 5.73 eV. The atoms then move, by 2.2 amu^½ Å in mass-weighted distance, and give 1.34 eV to phonons, so the emission peaks at 4.38 eV. Of that relaxation, 0.38 eV is the correction for the cell's size, mostly for the ions' polarisation beyond it. The motion and its forces are only those within the cell. By the forces that set off that motion, the phonons' mean energy is 62 meV, and so the Huang–Rhys factor is 22. That makes the band 0.68 eV wide at half its height in the cold, and 0.74 eV at 300 K. The two states' parabolas cross 3.6 eV up, which is the classical barrier to capture without light. Any error in HSE06's gap passes into these energies. Stiff modes rule the phonons' mean energy, so the Huang–Rhys factor is a lower bound. The electron is taken from its band's edge, though by this method it first traps itself in this crystal, by 0.58 eV, which would lower the zero-phonon line by as much. In our tests in GaN, this method's emission peaks were 0.15 to 0.9 eV too low.", "By this method a hole also traps itself in the perfect crystal, by 0.43 eV, so no more than the rest of its depth binds it to the defect.", "O₂ is taken as no richer than at 1000 K and 1 bar, and all else is at 0 K. With the Fermi level less than 3.25 eV below the conduction-band bottom its energy is below zero, so it would form until it had pushed the Fermi level back.", "Only the nearest neighbours are listed, so longer bonds may be left out. HSE06 often makes so wide a gap too narrow, by a few tenths of an eV or, in the widest, by over 2 eV, so levels may lie further from one edge or both than is given, and one just inside the true gap may be missed. The edges' error also passes into the formation energies of charged states, and of those with a shallow or localised carrier."]}, "run_times": {"this_property": ["Our DFT code, r²SCAN single point (20 atoms, 72 k-points): 7 s on 4 vCPUs (AMD EPYC).", "Our DFT code, HSE06 single point with band energies (20 atoms, 36 k-points, bands at 4 k-points): 47 s on 16 vCPUs (AMD EPYC).", "Our DFT code, r²SCAN single point with band energies (20 atoms, 96 k-points, bands at 4 k-points): 13 s on 4 vCPUs (AMD EPYC).", "Our DFT code, r²SCAN DFPT Γ-point phonons, permittivity and Born charges with their ground state (20 atoms, 72 k-points, further k-points of its own for the field's response): 28 s on 16 vCPUs (AMD EPYC).", "pydefect, finite-size charge corrections, 13 runs: 2 to 3 s each on 4 vCPUs, summing to 30 s.", "Its runs, timed or not, include those on the perfect crystal, and any on an element, but not those behind its hull of competing phases."]}}